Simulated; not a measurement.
{"formula": "C4H4N6O5", "space_group": "P2_1/c", "property": "orbital make-up of the electronic states", "method": {"name": "r²SCAN+rVV10, with Löwdin's projections of the states", "program": "our DFT code", "known_error": "In our tests on 61 crystals, our DFT code and VASP agreed within 0.05 eV on a centre and 1 point on a share nine times in ten, but another choice of orbitals often changes a share by 10 to 60% of itself, and typically moves a centre by 0.1 eV, or by 0.3 for an early metal's d and 0.7 for a metal's p."}, "notes": ["Our DFT code projects the states on free atoms' orbitals, made orthogonal by Löwdin's method, and our own script averages over energy, so counts and shares are approximate.", "A shell's centre is the mean energy of the middle 80% of its filled states, over all its element's atoms, and its marks are the means around their 10% and 90% points. Its count includes its share of the bonds, so a formally empty shell has one too.", "Energies are from the valence-band top, and states are counted down to −12 eV. A shell may have gaps between its marks, so its centre is a mean and needn't be a level. Weight in a distant band can pull a mark far out, and the centre too.", "The shares of the highest filled and the lowest empty state are means over any states that are degenerate with them. Those within 0.3 eV can differ, since a flatter band nearby can outweigh that state.", "The rest of the states lies in shells that aren't named, such as most elements' outer s, or in no orbital, as between the atoms."], "caution": "Some of these results are doubtful; see the notes after them.", "structure": {"cell": {"a": 5.67, "b": 15.347, "c": 9.136, "beta": 116.95}, "sites": [["C", "4e", 0.0285, 0.115, 0.1933], ["C", "4e", 0.1022, 0.6415, 0.6308], ["C", "4e", 0.1985, 0.0802, 0.1311], ["C", "4e", 0.2476, 0.6741, 0.5508], ["H", "4e", 0.0204, 0.6249, 0.8202], ["H", "4e", 0.3166, 0.6822, 0.8657], ["H", "4e", 0.4859, 0.0188, 0.3269], ["H", "4e", 0.5126, 0.0159, 0.1409], ["O", "4e", 0.0687, 0.6323, 0.0895], ["O", "4e", 0.2632, 0.0642, 0.9005], ["O", "4e", 0.2644, 0.0504, 0.4445], ["O", "4e", 0.399, 0.2142, 0.7075], ["O", "4e", 0.4234, 0.234, 0.4341], ["N", "4e", 0.0769, 0.0988, 0.3606], ["N", "4e", 0.1223, 0.0957, 0.9676], ["N", "4e", 0.1539, 0.6491, 0.7855], ["N", "4e", 0.1814, 0.6612, 0.3957], ["N", "4e", 0.4157, 0.0336, 0.2067], ["N", "4e", 0.4903, 0.7214, 0.6425]], "relaxed_in": "r²SCAN+rVV10", "starting_structure": "a measured one from the Crystallography Open Database"}, "values": {"filled_shells": {"C 2p": {"electrons_per_atom": 2.2, "centre_eV": -6.77, "lower_mark_eV": -11.3, "upper_mark_eV": -1.2}, "H 1s": {"electrons_per_atom": 0.4, "centre_eV": -8.33, "lower_mark_eV": -10.5, "upper_mark_eV": -6.5}, "O 2p": {"electrons_per_atom": 4.4, "centre_eV": -3.85, "lower_mark_eV": -8.8, "upper_mark_eV": -1.3}, "N 2p": {"electrons_per_atom": 2.9, "centre_eV": -6.62, "lower_mark_eV": -9.9, "upper_mark_eV": -1.7}}, "shares_within_0.3_eV_of_the_valence_band_top_percent": {"O 2p": 46, "N 2p": 41, "C 2p": 11, "the rest": 2}, "shares_within_0.3_eV_of_the_conduction_band_bottom_percent": {"O 2p": 46, "N 2p": 44, "C 2p": 7, "the rest": 3}, "shares_of_the_highest_filled_state_percent": {"O 2p": 49, "N 2p": 38, "C 2p": 11, "the rest": 2}, "shares_of_the_lowest_empty_state_percent": {"N 2p": 46, "O 2p": 45, "C 2p": 6, "the rest": 3}}, "ground_state": {"method": "r²SCAN+rVV10", "program": "our DFT code", "energy_above_hull_meV_per_atom": 535, "magnetic_order": "none"}, "notes_on_the_results": {"notes": ["What a shell has below the lowest energy that is counted, as in the 2s bands of N, O and F, is left out, so its count can be short. That limit may run through a band here, so the marks and centres of C 2p and H 1s may depend on it.", "The remaining notes are on the crystal's structure and ground state.", "Its volume ends 5% smaller than in the measured structure from which it began. The calculation leaves out thermal and zero-point expansion.", "In our tests on crystals of molecules, so narrow a gap in r²SCAN+rVV10 was typically 25 to 40% narrower than HSE06's, which may itself be too narrow."]}, "run_times": {"this_property": ["Our DFT code, r²SCAN+rVV10 single point with density of states (76 atoms, 45 k-points, 280-point k-mesh for the density of states): 10 min on 16 vCPUs (Intel Xeon)."]}}